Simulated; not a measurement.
{"formula": "Ca2SnO4", "space_group": "Pbam", "property": "surface energy and band edges", "of": {"face": "(1 1 1)", "termination": "2 O, with CaO at 0.24 Å beneath it as cut"}, "method": {"name": "r²SCAN on a slab, with HSE06 for the band edges that are marked so", "program": "dft", "known_error": "In our tests on ten faces, ionisation energies were on average 0.4 eV off in HSE06 and 0.8 in r²SCAN, and up to 1.1 and 1.7 too low (MgO), and seven faces' affinities 0.3 and 0.4 eV off on average, and up to 0.9 and 1.2; the surface energy is untested."}, "notes": ["The band edges are the crystal's own, and leave out the face's states in the gap.", "The cut breaks 15.0 Ca–O (2.35 to 2.77 Å) and 6.0 Sn–O (2.14 Å) bonds per nm², for the two new faces together.", "The slab is bare and stoichiometric. A learned potential (PET-OMat) chose its cut and starting positions, from which r²SCAN relaxed it, with its middle held. A reconstruction may have been missed.", "The values leave out spin–orbit coupling.", "The remaining notes are on the crystal's structure and ground state.", "The gap in r²SCAN is typically 20 to 30% too narrow, by our tests."], "values": {"surface_energy_J_per_m2": 1.13, "ionisation_energy_eV": 5.54, "electron_affinity_eV": 2.02, "ionisation_energy_hse06_eV": 6.2, "electron_affinity_hse06_eV": 1.7, "gap_at_face_eV": 3.0, "filled_surface_states_above_valence_top_eV": 0.52, "tensile_surface_stress_averaged_over_directions_N_per_m": 0.2, "outer_atoms_move_out_from_slab_middle_A": {"O": {"least": -0.36, "greatest": -0.03}}}, "structure": {"cell": {"a": 5.745, "b": 9.714, "c": 3.266}, "sites": [["Ca", "4g", 0.0703, 0.3183, 0], ["Sn", "2b", 0, 0, 0.5], ["O", "4g", 0.2274, 0.0484, 0], ["O", "4h", 0.1356, 0.8072, 0.5]], "relaxed_in": "r²SCAN", "starting_structure": "a measured one from the Crystallography Open Database", "slab": {"atoms": 84, "thickness_A": 16.4, "surface_cell": {"a": 6.61, "b": 10.25, "gamma": 80.9}}}, "ground_state": {"method": "r²SCAN", "program": "dft", "energy_above_hull_meV_per_atom": 0, "magnetic_order": "none"}, "run_times": {"this_property": ["The learned potential PET-OMat, first guess at the structure, which DFT may not use (14 atoms): 11 s on 4 vCPUs (AMD EPYC).", "The learned potential PET-OMat, screening and relaxations of candidate slabs, 3 runs (at most 128 atoms): from 51 s (1 face) to 7.0 min (13 faces) on 16 vCPUs (AMD EPYC), summing to 9.2 min.", "r²SCAN relaxation in a fixed cell, 6 runs (cell with vacuum): from 48 s (42 atoms, 10 k-points, 5 steps) to 2.9 min (70 atoms, 10 k-points, 4 steps) on 16 vCPUs, summing to 9.2 min.", "r²SCAN single point, 6 runs (cell with vacuum): from 13 s (42 atoms, 14 k-points) to 75 s (70 atoms, 14 k-points) on 16 vCPUs, summing to 3.6 min.", "r²SCAN single point, 6 runs: from 4 s (14 atoms, 84 k-points) to 26 s (28 atoms, 28 k-points, cell with vacuum) on 4 vCPUs (AMD EPYC), summing to 78 s.", "r²SCAN single point with band energies, 3 runs (cell with vacuum): from 1.7 min (42 atoms, 28 k-points, bands at 37 k-points) to 4.9 min (84 atoms, 8 k-points, bands at 17 k-points) on 16 vCPUs, summing to 9.4 min.", "r²SCAN single point with band energies, 2 runs (14 atoms, bands at 1 k-point): 3 s (30 k-points) and 3 s (48 k-points) on 4 vCPUs (AMD EPYC).", "HSE06 single point with band energies (14 atoms, 30 k-points, bands at 2 k-points): 22 s on 16 vCPUs (AMD EPYC).", "HSE06 single point, 3 runs (cell with vacuum): from 2.5 min (28 atoms, 12 k-points) to 33 min (56 atoms, 4 k-points) on 16 vCPUs (Intel Xeon), summing to 62 min.", "Together these used 25 vCPU-hours.", "These runs were for 3 cuts of its faces together."]}}